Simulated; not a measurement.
{"formula": "Ho3Pt2Ga9", "space_group": "Immm", "property": "electric field gradients and quadrupole couplings", "method": {"name": "r²SCAN", "program": "our DFT code", "known_error": "These runs use's own PAW data, which differ from the ground state's."}, "notes": ["The gradients are for atoms at rest. Vzz is the tensor's principal value of largest size. A coupling is the size of eQVzz/h, for the isotope's tabulated quadrupole moment Q (Stone, IAEA, INDC(NDS)-0833, 2021). A site's number counts its element's sites in the structure's order.", "Spin–orbit coupling is left out, which can move the gradients at and beside Pt. In our tests it moved some heavy elements' by next to nothing, and Bi's in Bi₂Se₃ by over half.", "We haven't compared a gradient at Pt with measurement, so the known error doesn't cover it.", "In our tests on five metals of lanthanides with 4f in the core, each relaxed in both codes, our DFT code's and VASP's gradients at atoms other than the lanthanide and Pt differed by up to a quarter, and small ones and their asymmetries by more.", "Any hyperfine field from the 4f moments of Ho is left out.", "The remaining notes are on the crystal's structure and ground state.", "Ho is calculated as trivalent, with its 4f electrons held in the core, so their moment and levels are left out. Its PAW file is pslibrary's, regenerated with an added f projector that was set by agreement with VASP.", "The ground state's values with spin–orbit coupling are our DFT code's without it, plus the changes that VASP finds in r²SCAN, since our DFT code can't add it with our PAW files that hold 4f electrons in the core."], "caution": "Some of these results are doubtful; see the notes after them.", "structure": {"cell": {"a": 4.165, "b": 9.944, "c": 12.193}, "sites": [["Ho", "2a", 0, 0, 0], ["Ho", "4i", 0, 0, 0.3233], ["Pt", "4h", 0, 0.2266, 0.5], ["Ga", "2d", 0.5, 0, 0.5], ["Ga", "8l", 0, 0.2799, 0.13], ["Ga", "8l", 0, 0.3754, 0.3317]], "relaxed_in": "r²SCAN", "starting_structure": "a calculated one from the Materials Project"}, "values": {"sites": {"Ho1": {"Vzz_1e21_V_per_m2": null}, "Ho2": {"Vzz_1e21_V_per_m2": null}, "Pt": {"Vzz_1e21_V_per_m2": -1.24, "asymmetry": 0.44, "Vzz_axis": "along c"}, "Ga1": {"Vzz_1e21_V_per_m2": -7.75, "asymmetry": 0.61, "isotope": "69Ga", "quadrupole_coupling_size_MHz": 32.0, "highest_NQR_line_MHz": 17.0}, "Ga2": {"Vzz_1e21_V_per_m2": 4.76, "asymmetry": 0.22, "isotope": "69Ga", "quadrupole_coupling_size_MHz": 19.7, "highest_NQR_line_MHz": 9.91}, "Ga3": {"Vzz_1e21_V_per_m2": -4.17, "asymmetry": 0.57, "isotope": "69Ga", "quadrupole_coupling_size_MHz": 17.3, "highest_NQR_line_MHz": 9.09}}}, "ground_state": {"method": "r²SCAN", "program": "our DFT code", "energy_above_hull_meV_per_atom": 15, "magnetic_order_without_4f_moments": "none"}, "notes_on_the_results": {"notes": ["In 10²¹ V/m², Vzz comes out as −2.19 (asymmetry 0.51) at Ho1 and −8.23 (asymmetry 0.72) at Ho2. That isn't given as a value, since the 4f electrons are frozen as a round shell, which leaves out their own gradient.", "At Pt, a coarser mesh of k-points changes the gradient by 5%.", "By Löwdin's projections in our DFT code, Pt's d orbitals hold 8.97 electrons, and dxy + dx²−y² − (dxz + dyz)/2 − dz² is +0.08, with z along the axis of Vzz. These counts move charge from anions to cations, so they compare only between sites with like neighbours, and to about 0.03 electron. A positive imbalance makes Vzz more positive, but uneven p orbitals, which aren't counted, often outweigh it.", "The gradient at Pt is what is left of large parts that cancel.", "At Ga1, Ga2 and Ga3, a coarser mesh of k-points may change the gradient by up to a quarter, or by 0.04 × 10²¹ V/m² where it is small."]}, "run_times": {"this_property": ["Our DFT code, r²SCAN single point with electric field gradients (14 atoms, 768 k-points): 84 s on 4 vCPUs (Intel Xeon).", "Our DFT code, r²SCAN single point with electric field gradients on a coarser k-mesh as a check (14 atoms, 375 k-points): 58 s on 4 vCPUs (Intel Xeon).", "Our DFT code, r²SCAN single point (14 atoms, 375 k-points): 19 s on 16 vCPUs (AMD EPYC).", "Together these used 15 vCPU-minutes."]}}